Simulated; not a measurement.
{"material": "amorphous Dy₀.₇Hf₀.₃O₁.₂N₀.₃ on GaN", "family": "amorphous insulators on GaN and silicon carbide", "design": {"channel": "GaN", "host": "Dy", "guest": "Hf", "share": 0.3, "nitrogen": 0.2}, "what": "one periodic stack of amorphous Dy₀.₇Hf₀.₃O₁.₂N₀.₃ and GaN(0001), with two interfaces", "formula": "Dy30Ga120Hf13H18N134O59", "method": "Quenched from the melt with the learned potential PET-MAD, and partly relaxed in r²SCAN (our DFT code) with the channel's inner planes held. The barriers use this stack's line-up, HSE06 edges for the channel, and dielectric-dependent PBE0 edges for the vibrating glass. The channel is two mirrored halves, whose backs are capped with hydrogen and face each other across a gap.", "check_against_measurements": {"summary": "Barriers for holes were compared with 18 photoemission values from three groups, mostly of simple oxides on GaN. A change of insulator within one group's values was 0.63 eV off, against 1.03 eV for predicting no change, but among the metal oxides alone it was hardly better than predicting no change. Barriers for electrons failed the same check (1.6 eV off, no better than no change), and oxynitrides, the interface's own dipole and the other properties are unchecked.", "properties": {"barrier for holes": {"bar": "missed, with an error in a change of 0.63 eV, where 0.5 was allowed and predicting no change gives 1.03", "least_change_taken_as_resolved": "0.65 eV"}}, "failed": {"barrier for electrons": "an error in a change of 1.63 eV, against a bar of 0.50 and 1.60 for predicting no change"}}, "known_limit": "Against 12 measured cases on GaN and SiC, ten of this method's conduction edges were within about 0.8 eV, as often high as low. MgO's was about 3 eV too low, and that of an oxide of Al and Ti 1.5 eV too high. So a change in the barrier for electrons between insulators was no better than predicting none. Where our DFT code holds a lanthanide's 4f shell in the core, it uses pslibrary's PAW files with an added f projector. That projector was set by agreement with VASP, so a repeat in VASP isn't wholly independent.", "caveats": ["The learned potential treated Dy as Y. DFT has Dy with its 4f shell in the core, so the edges leave out any 4f levels.", "By our own rule, a cell is partly crystallised if its cations' strongest Bragg peak is over half a perfect crystal's. Glassy ones have 0.15 to 0.4 of it, and some lie between.", "The hybrid's gaps of these glasses can miss those of real films by about 2 eV either way. Silica's is 9.9 eV against a measured 8.9 (Afanas'ev and Stesmans, 2000), and MgO's barriers on GaN are 2.3 eV for holes and 0.1 for electrons, against a measured 1.2 and 2.8 (Supardan and colleagues, 2019)."], "quench_ps": 13.8, "partly_crystallised": false, "strongest_bragg_peak_of_the_cations": 0.214, "barriers_ev": {"electrons": 1.29, "holes": -0.211}, "r2scan_gap_at_one_k_point_ev": 1.484, "largest_force_left_ev_angstrom": 0.329, "structure_from_learned_potential": {"lattice_angstrom": [[9.567, 5.524, 0.0], [-9.567, 5.524, 0.0], [0.0, 0.0, 47.227]], "sites_fractional": [["Ga", 0.0005, 0.4996, 0.5923], ["Ga", 0.1677, 0.838, 0.5949], ["Ga", 0.0068, 0.0062, 0.5961], ["Ga", 0.1705, 0.338, 0.5988], ["Ga", 0.335, 0.6686, 0.5866], ["Ga", 0.3364, 0.1705, 0.5964], ["Ga", 0.5047, 0.5032, 0.5951], ["Ga", 0.6772, 0.8362, 0.5907], ["Ga", 0.4991, 0.0013, 0.5954], ["Ga", 0.671, 0.3363, 0.5933], ["Ga", 0.838, 0.6673, 0.5907], ["Ga", 0.8335, 0.166, 0.5939], ["N", 0.1684, 0.67, 0.5802], ["N", 0.3359, 0.0024, 0.5814], ["N", 0.1723, 0.1747, 0.5815], ["N", 0.3357, 0.5011, 0.5816], ["N", 0.5048, 0.8364, 0.5809], ["N", 0.502, 0.3366, 0.5807], ["N", 0.6682, 0.666, 0.5793], ["N", 0.8411, 0.0057, 0.5798], ["N", 0.666, 0.1644, 0.5809], ["N", 0.8366, 0.5, 0.5787], ["N", 0.0039, 0.8391, 0.5803], ["N", 0.0029, 0.3322, 0.5814], ["Ga", 0.165, 0.6674, 0.5382], ["Ga", 0.3337, 0.0011, 0.5397], ["Ga", 0.1677, 0.1679, 0.5403], ["Ga", 0.333, 0.4969, 0.539], ["Ga", 0.5021, 0.8359, 0.5382], ["Ga", 0.4996, 0.333, 0.5396], ["Ga", 0.6661, 0.6654, 0.5383], ["Ga", 0.8363, 0.0021, 0.5388], ["Ga", 0.6667, 0.1664, 0.5393], ["Ga", 0.8331, 0.4993, 0.5381], ["Ga", 0.0011, 0.8355, 0.5391], ["Ga", 0.0011, 0.3324, 0.5397], ["N", 0.0, 0.5, 0.5256], ["N", 0.1667, 0.8333, 0.5256], ["N", 0.0, 0.0, 0.5256], ["N", 0.1667, 0.3333, 0.5256], ["N", 0.3333, 0.6667, 0.5256], ["N", 0.3333, 0.1667, 0.5256], ["N", 0.5, 0.5, 0.5256], ["N", 0.6667, 0.8333, 0.5256], ["N", 0.5, 0.0, 0.5256], ["N", 0.6667, 0.3333, 0.5256], ["N", 0.8333, 0.6667, 0.5256], ["N", 0.8333, 0.1667, 0.5256], ["Ga", 0.0, 0.5, 0.4841], ["Ga", 0.1667, 0.8333, 0.4841], ["Ga", 0.0, 0.0, 0.4841], ["Ga", 0.1667, 0.3333, 0.4841], ["Ga", 0.3333, 0.6667, 0.4841], ["Ga", 0.3333, 0.1667, 0.4841], ["Ga", 0.5, 0.5, 0.4841], ["Ga", 0.6667, 0.8333, 0.4841], ["Ga", 0.5, 0.0, 0.4841], ["Ga", 0.6667, 0.3333, 0.4841], ["Ga", 0.8333, 0.6667, 0.4841], ["Ga", 0.8333, 0.1667, 0.4841], ["N", 0.1667, 0.6667, 0.4706], ["N", 0.3333, 1.0, 0.4706], ["N", 0.1667, 0.1667, 0.4706], ["N", 0.3333, 0.5, 0.4706], ["N", 0.5, 0.8333, 0.4706], ["N", 0.5, 0.3333, 0.4706], ["N", 0.6667, 0.6667, 0.4706], ["N", 0.8333, 1.0, 0.4706], ["N", 0.6667, 0.1667, 0.4706], ["N", 0.8333, 0.5, 0.4706], ["N", 0.0, 0.8333, 0.4706], ["N", 1.0, 0.3333, 0.4706], ["Ga", 0.1667, 0.6667, 0.4291], ["Ga", 0.3333, 1.0, 0.4291], ["Ga", 0.1667, 0.1667, 0.4291], ["Ga", 0.3333, 0.5, 0.4291], ["Ga", 0.5, 0.8333, 0.4291], ["Ga", 0.5, 0.3333, 0.4291], ["Ga", 0.6667, 0.6667, 0.4291], ["Ga", 0.8333, 1.0, 0.4291], ["Ga", 0.6667, 0.1667, 0.4291], ["Ga", 0.8333, 0.5, 0.4291], ["Ga", 0.0, 0.8333, 0.4291], ["Ga", 1.0, 0.3333, 0.4291], ["N", 0.0, 0.5, 0.4156], ["N", 0.1667, 0.8333, 0.4156], ["N", 0.0, 0.0, 0.4156], ["N", 0.1667, 0.3333, 0.4156], ["N", 0.3333, 0.6667, 0.4156], ["N", 0.3333, 0.1667, 0.4156], ["N", 0.5, 0.5, 0.4156], ["N", 0.6667, 0.8333, 0.4156], ["N", 0.5, 0.0, 0.4156], ["N", 0.6667, 0.3333, 0.4156], ["N", 0.8333, 0.6667, 0.4156], ["N", 0.8333, 0.1667, 0.4156], ["Ga", 0.0, 0.5, 0.3741], ["Ga", 0.1667, 0.8333, 0.3741], ["Ga", 0.0, 0.0, 0.3741], ["Ga", 0.1667, 0.3333, 0.3741], ["Ga", 0.3333, 0.6667, 0.3741], ["Ga", 0.3333, 0.1667, 0.3741], ["Ga", 0.5, 0.5, 0.3741], ["Ga", 0.6667, 0.8333, 0.3741], ["Ga", 0.5, 0.0, 0.3741], ["Ga", 0.6667, 0.3333, 0.3741], ["Ga", 0.8333, 0.6667, 0.3741], ["Ga", 0.8333, 0.1667, 0.3741], ["N", 0.1667, 0.6667, 0.3606], ["N", 0.3333, 1.0, 0.3606], ["N", 0.1667, 0.1667, 0.3606], ["N", 0.3333, 0.5, 0.3606], ["N", 0.5, 0.8333, 0.3606], ["N", 0.5, 0.3333, 0.3606], ["N", 0.6667, 0.6667, 0.3606], ["N", 0.8333, 1.0, 0.3606], ["N", 0.6667, 0.1667, 0.3606], ["N", 0.8333, 0.5, 0.3606], ["N", 0.0, 0.8333, 0.3606], ["N", 1.0, 0.3333, 0.3606], ["H", 0.3333, 1.0, 0.339], ["H", 0.1667, 0.1667, 0.339], ["H", 0.3333, 0.5, 0.339], ["H", 0.5, 0.8333, 0.339], ["H", 0.6667, 0.6667, 0.339], ["H", 0.6667, 0.1667, 0.339], ["H", 0.8333, 0.5, 0.339], ["H", 0.0, 0.8333, 0.339], ["H", 1.0, 0.3333, 0.339], ["Ga", 0.9919, 0.4922, 0.0065], ["Ga", 0.1621, 0.8325, 0.0077], ["Ga", 0.9925, 0.0074, 0.9994], ["Ga", 0.1618, 0.3347, 0.0027], ["Ga", 0.3329, 0.6668, 0.0001], ["Ga", 0.3217, 0.158, 0.9988], ["Ga", 0.4862, 0.4921, 0.9953], ["Ga", 0.6634, 0.8283, 0.9995], ["Ga", 0.4969, 0.9958, 0.9979], ["Ga", 0.6525, 0.3309, 0.9976], ["Ga", 0.8422, 0.6677, 0.9969], ["Ga", 0.8275, 0.1742, 0.0005], ["N", 0.1606, 0.6631, 0.0134], ["N", 0.3321, 0.9963, 0.0136], ["N", 0.1612, 0.1661, 0.0139], ["N", 0.3314, 0.5013, 0.014], ["N", 0.4979, 0.8327, 0.0135], ["N", 0.4868, 0.3286, 0.0124], ["N", 0.6659, 0.6579, 0.011], ["N", 0.8253, 0.0024, 0.013], ["N", 0.6562, 0.1662, 0.0129], ["N", 0.8257, 0.4951, 0.0127], ["N", 0.9976, 0.8396, 0.0134], ["N", 0.9951, 0.3312, 0.0167], ["Ga", 0.1676, 0.6656, 0.0565], ["Ga", 0.3363, 0.0024, 0.0556], ["Ga", 0.1664, 0.1662, 0.0551], ["Ga", 0.3348, 0.5003, 0.055], ["Ga", 0.5007, 0.8342, 0.0547], ["Ga", 0.4983, 0.3337, 0.0539], ["Ga", 0.6655, 0.6642, 0.0533], ["Ga", 0.8319, 0.0002, 0.0546], ["Ga", 0.6651, 0.1669, 0.0544], ["Ga", 0.8299, 0.4991, 0.0551], ["Ga", 0.9972, 0.8341, 0.0556], ["Ga", 0.9994, 0.3315, 0.0571], ["N", 0.0, 0.5, 0.0685], ["N", 0.1667, 0.8333, 0.0685], ["N", 0.0, 0.0, 0.0685], ["N", 0.1667, 0.3333, 0.0685], ["N", 0.3333, 0.6667, 0.0685], ["N", 0.3333, 0.1667, 0.0685], ["N", 0.5, 0.5, 0.0685], ["N", 0.6667, 0.8333, 0.0685], ["N", 0.5, 0.0, 0.0685], ["N", 0.6667, 0.3333, 0.0685], ["N", 0.8333, 0.6667, 0.0685], ["N", 0.8333, 0.1667, 0.0685], ["Ga", 0.0, 0.5, 0.11], ["Ga", 0.1667, 0.8333, 0.11], ["Ga", 0.0, 0.0, 0.11], ["Ga", 0.1667, 0.3333, 0.11], ["Ga", 0.3333, 0.6667, 0.11], ["Ga", 0.3333, 0.1667, 0.11], ["Ga", 0.5, 0.5, 0.11], ["Ga", 0.6667, 0.8333, 0.11], ["Ga", 0.5, 0.0, 0.11], ["Ga", 0.6667, 0.3333, 0.11], ["Ga", 0.8333, 0.6667, 0.11], ["Ga", 0.8333, 0.1667, 0.11], ["N", 0.1667, 0.6667, 0.1235], ["N", 0.3333, 1.0, 0.1235], ["N", 0.1667, 0.1667, 0.1235], ["N", 0.3333, 0.5, 0.1235], ["N", 0.5, 0.8333, 0.1235], ["N", 0.5, 0.3333, 0.1235], ["N", 0.6667, 0.6667, 0.1235], ["N", 0.8333, 1.0, 0.1235], ["N", 0.6667, 0.1667, 0.1235], ["N", 0.8333, 0.5, 0.1235], ["N", 0.0, 0.8333, 0.1235], ["N", 1.0, 0.3333, 0.1235], ["Ga", 0.1667, 0.6667, 0.165], ["Ga", 0.3333, 1.0, 0.165], ["Ga", 0.1667, 0.1667, 0.165], ["Ga", 0.3333, 0.5, 0.165], ["Ga", 0.5, 0.8333, 0.165], ["Ga", 0.5, 0.3333, 0.165], ["Ga", 0.6667, 0.6667, 0.165], ["Ga", 0.8333, 1.0, 0.165], ["Ga", 0.6667, 0.1667, 0.165], ["Ga", 0.8333, 0.5, 0.165], ["Ga", 0.0, 0.8333, 0.165], ["Ga", 1.0, 0.3333, 0.165], ["N", 0.0, 0.5, 0.1785], ["N", 0.1667, 0.8333, 0.1785], ["N", 0.0, 0.0, 0.1785], ["N", 0.1667, 0.3333, 0.1785], ["N", 0.3333, 0.6667, 0.1785], ["N", 0.3333, 0.1667, 0.1785], ["N", 0.5, 0.5, 0.1785], ["N", 0.6667, 0.8333, 0.1785], ["N", 0.5, 0.0, 0.1785], ["N", 0.6667, 0.3333, 0.1785], ["N", 0.8333, 0.6667, 0.1785], ["N", 0.8333, 0.1667, 0.1785], ["Ga", 0.0, 0.5, 0.22], ["Ga", 0.1667, 0.8333, 0.22], ["Ga", 0.0, 0.0, 0.22], ["Ga", 0.1667, 0.3333, 0.22], ["Ga", 0.3333, 0.6667, 0.22], ["Ga", 0.3333, 0.1667, 0.22], ["Ga", 0.5, 0.5, 0.22], ["Ga", 0.6667, 0.8333, 0.22], ["Ga", 0.5, 0.0, 0.22], ["Ga", 0.6667, 0.3333, 0.22], ["Ga", 0.8333, 0.6667, 0.22], ["Ga", 0.8333, 0.1667, 0.22], ["N", 0.1667, 0.6667, 0.2335], ["N", 0.3333, 1.0, 0.2335], ["N", 0.1667, 0.1667, 0.2335], ["N", 0.3333, 0.5, 0.2335], ["N", 0.5, 0.8333, 0.2335], ["N", 0.5, 0.3333, 0.2335], ["N", 0.6667, 0.6667, 0.2335], ["N", 0.8333, 1.0, 0.2335], ["N", 0.6667, 0.1667, 0.2335], ["N", 0.8333, 0.5, 0.2335], ["N", 0.0, 0.8333, 0.2335], ["N", 1.0, 0.3333, 0.2335], ["H", 0.3333, 1.0, 0.2551], ["H", 0.1667, 0.1667, 0.2551], ["H", 0.3333, 0.5, 0.2551], ["H", 0.5, 0.8333, 0.2551], ["H", 0.6667, 0.6667, 0.2551], ["H", 0.6667, 0.1667, 0.2551], ["H", 0.8333, 0.5, 0.2551], ["H", 0.0, 0.8333, 0.2551], ["H", 1.0, 0.3333, 0.2551], ["Dy", 0.5118, 0.8217, 0.9323], ["Dy", 0.2567, 0.6155, 0.808], ["O", 0.1318, 0.3515, 0.9655], ["Dy", 0.0004, 0.6582, 0.6587], ["O", 0.184, 0.7753, 0.6887], ["Hf", 0.1896, 0.5853, 0.8782], ["O", 0.2284, 0.4882, 0.7135], ["N", 0.1817, 0.7363, 0.8545], ["Hf", 0.9826, 0.3337, 0.6548], ["Hf", 0.9257, 0.9717, 0.8331], ["O", 0.0069, 0.1222, 0.7477], ["N", 0.9439, 0.7842, 0.8358], ["O", 0.0191, 0.4545, 0.8539], ["O", 0.6742, 0.3391, 0.6315], ["O", 0.3028, 0.5435, 0.8481], ["O", 0.9999, 0.4951, 0.6311], ["Dy", 0.8648, 0.261, 0.8333], ["O", 0.8795, 0.7683, 0.6816], ["O", 0.8447, 0.8878, 0.7922], ["O", 0.5721, 0.7624, 0.6734], ["Dy", 0.661, 0.6868, 0.8098], ["O", 0.728, 0.1352, 0.8642], ["O", 0.0219, 0.6019, 0.7975], ["O", 0.9553, 0.1504, 0.8098], ["Hf", 0.9416, 0.6005, 0.9225], ["O", 0.2023, 0.0659, 0.6924], ["O", 0.4134, 0.0721, 0.7328], ["O", 0.4286, 0.3683, 0.8826], ["O", 0.5324, 0.1984, 0.9038], ["N", 0.7006, 0.871, 0.842], ["Dy", 0.3558, 0.5207, 0.7538], ["O", 0.6083, 0.3533, 0.7336], ["Dy", 0.4857, 0.5906, 0.874], ["Hf", 0.7433, 0.9678, 0.8833], ["Dy", 0.0216, 0.3001, 0.7224], ["N", 0.014, 0.7799, 0.9018], ["N", 0.359, 0.6281, 0.9053], ["O", 0.4613, 0.6391, 0.7925], ["O", 0.6908, 0.0321, 0.6925], ["O", 0.8355, 0.2684, 0.7491], ["Dy", 0.3151, 0.9783, 0.6652], ["O", 0.2389, 0.0815, 0.9046], ["O", 0.1664, 0.8277, 0.6335], ["O", 0.5141, 0.9141, 0.8885], ["O", 0.1557, 0.1008, 0.8289], ["Hf", 0.8277, 0.7262, 0.8781], ["O", 0.2814, 0.1054, 0.9613], ["Dy", 0.8082, 0.4364, 0.776], ["O", 0.0684, 0.521, 0.9153], ["Hf", 0.4009, 0.2367, 0.7204], ["O", 0.8467, 0.2456, 0.9644], ["N", 0.8042, 0.8285, 0.7344], ["O", 0.1733, 0.409, 0.7823], ["O", 0.5128, 0.1891, 0.6839], ["Dy", 0.9758, 0.1903, 0.9366], ["O", 0.7142, 0.8517, 0.6293], ["O", 0.6469, 0.5193, 0.6795], ["Dy", 0.6191, 0.8297, 0.7197], ["Hf", 0.179, 0.1846, 0.6573], ["Dy", 0.7988, 0.0531, 0.7733], ["O", 0.9822, 0.025, 0.9603], ["O", 0.6171, 0.3279, 0.9592], ["Hf", 0.7154, 0.6929, 0.6544], ["Hf", 0.9735, 0.606, 0.8374], ["O", 0.9303, 0.6128, 0.7411], ["N", 0.174, 0.3584, 0.6399], ["N", 0.3446, 0.1776, 0.6363], ["N", 0.8981, 0.6846, 0.9583], ["N", 0.4515, 0.4782, 0.954], ["O", 0.7841, 0.4147, 0.8268], ["O", 0.5943, 0.9724, 0.7486], ["O", 0.5165, 0.5987, 0.7208], ["Dy", 0.9494, 0.7823, 0.7733], ["O", 0.8171, 0.1547, 0.6347], ["Dy", 0.7257, 0.5946, 0.7233], ["Hf", 0.2798, 0.4932, 0.9386], ["O", 0.8402, 0.662, 0.6293], ["Dy", 0.3718, 0.9105, 0.7638], ["Dy", 0.6807, 0.6409, 0.9407], ["O", 0.013, 0.1765, 0.685], ["Dy", 0.6175, 0.3641, 0.8675], ["N", 0.9524, 0.0381, 0.8759], ["Dy", 0.3652, 0.9865, 0.8887], ["Dy", 0.2129, 0.9266, 0.8253], ["Dy", 0.1507, 0.2029, 0.7849], ["Dy", 0.9802, 0.9751, 0.7073], ["O", 0.6544, 0.5752, 0.85], ["N", 0.9731, 0.4334, 0.6895], ["O", 0.1759, 0.3139, 0.9118], ["Dy", 0.6621, 0.178, 0.9369], ["O", 0.4131, 0.0702, 0.8481], ["O", 0.365, 0.3325, 0.6849], ["N", 0.7647, 0.5287, 0.8988], ["O", 0.3677, 0.8564, 0.8076], ["O", 0.5034, 0.9915, 0.9583], ["Hf", 0.531, 0.3342, 0.6556], ["Dy", 0.0856, 0.9376, 0.9369], ["Dy", 0.118, 0.6218, 0.7205], ["O", 0.3189, 0.2956, 0.7511], ["O", 0.0333, 0.0329, 0.6343], ["Dy", 0.1925, 0.2011, 0.8748], ["O", 0.4957, 0.9714, 0.6358], ["N", 0.6874, 0.7616, 0.901], ["Dy", 0.3875, 0.5326, 0.6798], ["O", 0.6901, 0.123, 0.8034], ["O", 0.328, 0.6707, 0.9616], ["O", 0.2833, 0.6942, 0.7537], ["O", 0.654, 0.801, 0.9614], ["O", 0.5234, 0.5212, 0.6347], ["Dy", 0.6433, 0.1684, 0.7209], ["Hf", 0.6595, 0.9719, 0.6528], ["Dy", 0.4148, 0.2726, 0.9311], ["O", 0.7567, 0.0558, 0.9219], ["O", 0.7369, 0.5857, 0.7786], ["O", 0.1763, 0.9287, 0.7791], ["Dy", 0.5548, 0.9757, 0.835]]}, "structure_after_r2scan": {"lattice_angstrom": [[9.567, 5.524, 0.0], [-9.567, 5.524, 0.0], [0.0, 0.0, 47.227]], "sites_fractional": [["Ga", 0.0008, 0.4997, 0.5932], ["Ga", 0.1683, 0.8378, 0.5954], ["Ga", 0.0065, 0.0066, 0.5956], ["Ga", 0.1716, 0.3383, 0.5994], ["Ga", 0.3357, 0.6686, 0.5874], ["Ga", 0.3375, 0.1709, 0.5968], ["Ga", 0.5058, 0.5027, 0.5956], ["Ga", 0.6781, 0.8352, 0.5911], ["Ga", 0.5002, 0.0013, 0.5953], ["Ga", 0.6713, 0.3361, 0.5942], ["Ga", 0.8392, 0.6676, 0.5925], ["Ga", 0.8348, 0.1666, 0.5946], ["N", 0.1687, 0.6696, 0.5805], ["N", 0.3363, 0.0022, 0.5815], ["N", 0.1734, 0.175, 0.5815], ["N", 0.3372, 0.5014, 0.5817], ["N", 0.5059, 0.8361, 0.5809], ["N", 0.5034, 0.3366, 0.5809], ["N", 0.6699, 0.6655, 0.5797], ["N", 0.8404, 0.0057, 0.5798], ["N", 0.6674, 0.1654, 0.5812], ["N", 0.837, 0.5006, 0.5794], ["N", 0.004, 0.8384, 0.5806], ["N", 0.0036, 0.3329, 0.5817], ["Ga", 0.165, 0.6673, 0.5386], ["Ga", 0.3336, 0.0012, 0.54], ["Ga", 0.168, 0.1683, 0.5405], ["Ga", 0.3332, 0.497, 0.5393], ["Ga", 0.5022, 0.8357, 0.5385], ["Ga", 0.4998, 0.3331, 0.5399], ["Ga", 0.6667, 0.6653, 0.5388], ["Ga", 0.8361, 0.0022, 0.539], ["Ga", 0.667, 0.1668, 0.5396], ["Ga", 0.8331, 0.4996, 0.5387], ["Ga", 0.0008, 0.835, 0.5395], ["Ga", 0.001, 0.3325, 0.54], ["N", 0.0, 0.5, 0.5256], ["N", 0.1667, 0.8333, 0.5256], ["N", 0.0, 0.0, 0.5256], ["N", 0.1667, 0.3333, 0.5256], ["N", 0.3333, 0.6667, 0.5256], ["N", 0.3333, 0.1667, 0.5256], ["N", 0.5, 0.5, 0.5256], ["N", 0.6667, 0.8333, 0.5256], ["N", 0.5, 0.0, 0.5256], ["N", 0.6667, 0.3333, 0.5256], ["N", 0.8333, 0.6667, 0.5256], ["N", 0.8333, 0.1667, 0.5256], ["Ga", 0.0, 0.5, 0.4841], ["Ga", 0.1667, 0.8333, 0.4841], ["Ga", 0.0, 0.0, 0.4841], ["Ga", 0.1667, 0.3333, 0.4841], ["Ga", 0.3333, 0.6667, 0.4841], ["Ga", 0.3333, 0.1667, 0.4841], ["Ga", 0.5, 0.5, 0.4841], ["Ga", 0.6667, 0.8333, 0.4841], ["Ga", 0.5, 0.0, 0.4841], ["Ga", 0.6667, 0.3333, 0.4841], ["Ga", 0.8333, 0.6667, 0.4841], ["Ga", 0.8333, 0.1667, 0.4841], ["N", 0.1667, 0.6667, 0.4706], ["N", 0.3333, 1.0, 0.4706], ["N", 0.1667, 0.1667, 0.4706], ["N", 0.3333, 0.5, 0.4706], ["N", 0.5, 0.8333, 0.4706], ["N", 0.5, 0.3333, 0.4706], ["N", 0.6667, 0.6667, 0.4706], ["N", 0.8333, 1.0, 0.4706], ["N", 0.6667, 0.1667, 0.4706], ["N", 0.8333, 0.5, 0.4706], ["N", 0.0, 0.8333, 0.4706], ["N", 1.0, 0.3333, 0.4706], ["Ga", 0.1667, 0.6667, 0.4291], ["Ga", 0.3333, 1.0, 0.4291], ["Ga", 0.1667, 0.1667, 0.4291], ["Ga", 0.3333, 0.5, 0.4291], ["Ga", 0.5, 0.8333, 0.4291], ["Ga", 0.5, 0.3333, 0.4291], ["Ga", 0.6667, 0.6667, 0.4291], ["Ga", 0.8333, 1.0, 0.4291], ["Ga", 0.6667, 0.1667, 0.4291], ["Ga", 0.8333, 0.5, 0.4291], ["Ga", 0.0, 0.8333, 0.4291], ["Ga", 1.0, 0.3333, 0.4291], ["N", 0.0, 0.5, 0.4156], ["N", 0.1667, 0.8333, 0.4156], ["N", 0.0, 0.0, 0.4156], ["N", 0.1667, 0.3333, 0.4156], ["N", 0.3333, 0.6667, 0.4156], ["N", 0.3333, 0.1667, 0.4156], ["N", 0.5, 0.5, 0.4156], ["N", 0.6667, 0.8333, 0.4156], ["N", 0.5, 0.0, 0.4156], ["N", 0.6667, 0.3333, 0.4156], ["N", 0.8333, 0.6667, 0.4156], ["N", 0.8333, 0.1667, 0.4156], ["Ga", 0.0, 0.5, 0.3741], ["Ga", 0.1667, 0.8333, 0.3741], ["Ga", 0.0, 0.0, 0.3741], ["Ga", 0.1667, 0.3333, 0.3741], ["Ga", 0.3333, 0.6667, 0.3741], ["Ga", 0.3333, 0.1667, 0.3741], ["Ga", 0.5, 0.5, 0.3741], ["Ga", 0.6667, 0.8333, 0.3741], ["Ga", 0.5, 0.0, 0.3741], ["Ga", 0.6667, 0.3333, 0.3741], ["Ga", 0.8333, 0.6667, 0.3741], ["Ga", 0.8333, 0.1667, 0.3741], ["N", 0.1667, 0.6667, 0.3606], ["N", 0.3333, 1.0, 0.3606], ["N", 0.1667, 0.1667, 0.3606], ["N", 0.3333, 0.5, 0.3606], ["N", 0.5, 0.8333, 0.3606], ["N", 0.5, 0.3333, 0.3606], ["N", 0.6667, 0.6667, 0.3606], ["N", 0.8333, 1.0, 0.3606], ["N", 0.6667, 0.1667, 0.3606], ["N", 0.8333, 0.5, 0.3606], ["N", 0.0, 0.8333, 0.3606], ["N", 1.0, 0.3333, 0.3606], ["H", 0.3333, 1.0, 0.339], ["H", 0.1667, 0.1667, 0.339], ["H", 0.3333, 0.5, 0.339], ["H", 0.5, 0.8333, 0.339], ["H", 0.6667, 0.6667, 0.339], ["H", 0.6667, 0.1667, 0.339], ["H", 0.8333, 0.5, 0.339], ["H", 0.0, 0.8333, 0.339], ["H", 1.0, 0.3333, 0.339], ["Ga", 0.9898, 0.4863, 0.0032], ["Ga", 0.1596, 0.8305, 0.0048], ["Ga", 0.9953, 0.0094, 0.9973], ["Ga", 0.1647, 0.3373, 0.003], ["Ga", 0.3345, 0.6672, 0.9999], ["Ga", 0.3219, 0.1579, 0.9967], ["Ga", 0.4906, 0.4929, 0.9963], ["Ga", 0.6662, 0.8278, 0.9997], ["Ga", 0.4982, 0.9947, 0.9977], ["Ga", 0.6535, 0.3306, 0.9982], ["Ga", 0.8414, 0.6627, 0.9979], ["Ga", 0.8293, 0.1742, 0.0013], ["N", 0.1594, 0.6611, 0.0122], ["N", 0.331, 0.9951, 0.0122], ["N", 0.1635, 0.1672, 0.0131], ["N", 0.3348, 0.5032, 0.0143], ["N", 0.5003, 0.8328, 0.0135], ["N", 0.4865, 0.3264, 0.0126], ["N", 0.6676, 0.658, 0.0119], ["N", 0.8281, 0.0025, 0.0127], ["N", 0.6567, 0.1646, 0.0131], ["N", 0.8264, 0.4912, 0.0136], ["N", 0.9973, 0.8399, 0.0128], ["N", 0.997, 0.3303, 0.0171], ["Ga", 0.1666, 0.6651, 0.0554], ["Ga", 0.3354, 0.0017, 0.0545], ["Ga", 0.1666, 0.1661, 0.0543], ["Ga", 0.3352, 0.5007, 0.055], ["Ga", 0.501, 0.8342, 0.0545], ["Ga", 0.4976, 0.3329, 0.0537], ["Ga", 0.6659, 0.6641, 0.0535], ["Ga", 0.8327, 0.0003, 0.0543], ["Ga", 0.665, 0.1668, 0.0543], ["Ga", 0.8309, 0.4983, 0.0549], ["Ga", 0.9977, 0.8346, 0.0548], ["Ga", 0.9996, 0.3324, 0.0569], ["N", 0.0, 0.5, 0.0685], ["N", 0.1667, 0.8333, 0.0685], ["N", 0.0, 0.0, 0.0685], ["N", 0.1667, 0.3333, 0.0685], ["N", 0.3333, 0.6667, 0.0685], ["N", 0.3333, 0.1667, 0.0685], ["N", 0.5, 0.5, 0.0685], ["N", 0.6667, 0.8333, 0.0685], ["N", 0.5, 0.0, 0.0685], ["N", 0.6667, 0.3333, 0.0685], ["N", 0.8333, 0.6667, 0.0685], ["N", 0.8333, 0.1667, 0.0685], ["Ga", 0.0, 0.5, 0.11], ["Ga", 0.1667, 0.8333, 0.11], ["Ga", 0.0, 0.0, 0.11], ["Ga", 0.1667, 0.3333, 0.11], ["Ga", 0.3333, 0.6667, 0.11], ["Ga", 0.3333, 0.1667, 0.11], ["Ga", 0.5, 0.5, 0.11], ["Ga", 0.6667, 0.8333, 0.11], ["Ga", 0.5, 0.0, 0.11], ["Ga", 0.6667, 0.3333, 0.11], ["Ga", 0.8333, 0.6667, 0.11], ["Ga", 0.8333, 0.1667, 0.11], ["N", 0.1667, 0.6667, 0.1235], ["N", 0.3333, 1.0, 0.1235], ["N", 0.1667, 0.1667, 0.1235], ["N", 0.3333, 0.5, 0.1235], ["N", 0.5, 0.8333, 0.1235], ["N", 0.5, 0.3333, 0.1235], ["N", 0.6667, 0.6667, 0.1235], ["N", 0.8333, 1.0, 0.1235], ["N", 0.6667, 0.1667, 0.1235], ["N", 0.8333, 0.5, 0.1235], ["N", 0.0, 0.8333, 0.1235], ["N", 1.0, 0.3333, 0.1235], ["Ga", 0.1667, 0.6667, 0.165], ["Ga", 0.3333, 1.0, 0.165], ["Ga", 0.1667, 0.1667, 0.165], ["Ga", 0.3333, 0.5, 0.165], ["Ga", 0.5, 0.8333, 0.165], ["Ga", 0.5, 0.3333, 0.165], ["Ga", 0.6667, 0.6667, 0.165], ["Ga", 0.8333, 1.0, 0.165], ["Ga", 0.6667, 0.1667, 0.165], ["Ga", 0.8333, 0.5, 0.165], ["Ga", 0.0, 0.8333, 0.165], ["Ga", 1.0, 0.3333, 0.165], ["N", 0.0, 0.5, 0.1785], ["N", 0.1667, 0.8333, 0.1785], ["N", 0.0, 0.0, 0.1785], ["N", 0.1667, 0.3333, 0.1785], ["N", 0.3333, 0.6667, 0.1785], ["N", 0.3333, 0.1667, 0.1785], ["N", 0.5, 0.5, 0.1785], ["N", 0.6667, 0.8333, 0.1785], ["N", 0.5, 0.0, 0.1785], ["N", 0.6667, 0.3333, 0.1785], ["N", 0.8333, 0.6667, 0.1785], ["N", 0.8333, 0.1667, 0.1785], ["Ga", 0.0, 0.5, 0.22], ["Ga", 0.1667, 0.8333, 0.22], ["Ga", 0.0, 0.0, 0.22], ["Ga", 0.1667, 0.3333, 0.22], ["Ga", 0.3333, 0.6667, 0.22], ["Ga", 0.3333, 0.1667, 0.22], ["Ga", 0.5, 0.5, 0.22], ["Ga", 0.6667, 0.8333, 0.22], ["Ga", 0.5, 0.0, 0.22], ["Ga", 0.6667, 0.3333, 0.22], ["Ga", 0.8333, 0.6667, 0.22], ["Ga", 0.8333, 0.1667, 0.22], ["N", 0.1667, 0.6667, 0.2335], ["N", 0.3333, 1.0, 0.2335], ["N", 0.1667, 0.1667, 0.2335], ["N", 0.3333, 0.5, 0.2335], ["N", 0.5, 0.8333, 0.2335], ["N", 0.5, 0.3333, 0.2335], ["N", 0.6667, 0.6667, 0.2335], ["N", 0.8333, 1.0, 0.2335], ["N", 0.6667, 0.1667, 0.2335], ["N", 0.8333, 0.5, 0.2335], ["N", 0.0, 0.8333, 0.2335], ["N", 1.0, 0.3333, 0.2335], ["H", 0.3333, 1.0, 0.2551], ["H", 0.1667, 0.1667, 0.2551], ["H", 0.3333, 0.5, 0.2551], ["H", 0.5, 0.8333, 0.2551], ["H", 0.6667, 0.6667, 0.2551], ["H", 0.6667, 0.1667, 0.2551], ["H", 0.8333, 0.5, 0.2551], ["H", 0.0, 0.8333, 0.2551], ["H", 1.0, 0.3333, 0.2551], ["Dy", 0.5296, 0.8256, 0.9324], ["Dy", 0.2613, 0.6015, 0.814], ["O", 0.1409, 0.383, 0.967], ["Dy", 0.0071, 0.6594, 0.6605], ["O", 0.1996, 0.777, 0.6881], ["Hf", 0.1857, 0.5601, 0.8798], ["O", 0.244, 0.4952, 0.7175], ["N", 0.1901, 0.7111, 0.8543], ["Hf", 0.989, 0.3369, 0.6558], ["Hf", 0.9519, 0.9768, 0.8339], ["O", 0.031, 0.1297, 0.7476], ["N", 0.9688, 0.7847, 0.8356], ["O", 0.0195, 0.438, 0.852], ["O", 0.6717, 0.3382, 0.6324], ["O", 0.2885, 0.4923, 0.8522], ["O", 0.9978, 0.4947, 0.6319], ["Dy", 0.862, 0.2514, 0.8283], ["O", 0.8713, 0.7614, 0.685], ["O", 0.878, 0.8914, 0.7934], ["O", 0.5705, 0.7597, 0.6736], ["Dy", 0.6867, 0.6918, 0.8106], ["O", 0.7523, 0.1301, 0.8624], ["O", 0.0382, 0.6098, 0.7977], ["O", 0.9702, 0.1486, 0.8096], ["Hf", 0.9601, 0.6091, 0.9237], ["O", 0.1727, 0.0354, 0.6869], ["O", 0.4426, 0.1071, 0.7387], ["O", 0.4561, 0.3865, 0.8836], ["O", 0.5545, 0.2078, 0.9038], ["N", 0.7323, 0.869, 0.8443], ["Dy", 0.3782, 0.5383, 0.7574], ["O", 0.6494, 0.382, 0.7358], ["Dy", 0.5028, 0.6014, 0.8733], ["Hf", 0.7727, 0.977, 0.8852], ["Dy", 0.0391, 0.3126, 0.7237], ["N", 0.0286, 0.7895, 0.9035], ["N", 0.3671, 0.6269, 0.9051], ["O", 0.4724, 0.6356, 0.7996], ["O", 0.6791, 0.0315, 0.6913], ["O", 0.8571, 0.2834, 0.7495], ["Dy", 0.3169, 0.9787, 0.6656], ["O", 0.2716, 0.1043, 0.8988], ["O", 0.1686, 0.8271, 0.6338], ["O", 0.5376, 0.9145, 0.8884], ["O", 0.1781, 0.1084, 0.8298], ["Hf", 0.8456, 0.7282, 0.8778], ["O", 0.2834, 0.1138, 0.9586], ["Dy", 0.8235, 0.4493, 0.7727], ["O", 0.0629, 0.4988, 0.916], ["Hf", 0.4459, 0.275, 0.7249], ["O", 0.856, 0.2659, 0.9666], ["N", 0.785, 0.8539, 0.7354], ["O", 0.1847, 0.4193, 0.7828], ["O", 0.519, 0.1983, 0.6866], ["Dy", 0.9905, 0.2235, 0.9376], ["O", 0.7141, 0.847, 0.6296], ["O", 0.6327, 0.5178, 0.6819], ["Dy", 0.59, 0.8311, 0.7197], ["Hf", 0.1756, 0.1766, 0.6574], ["Dy", 0.8164, 0.0349, 0.7706], ["O", 0.9932, 0.051, 0.9595], ["O", 0.6132, 0.3225, 0.96], ["Hf", 0.7123, 0.6894, 0.6561], ["Hf", 0.9806, 0.5961, 0.8377], ["O", 0.9627, 0.6387, 0.7417], ["N", 0.1759, 0.3586, 0.6403], ["N", 0.346, 0.1782, 0.6368], ["N", 0.8896, 0.6549, 0.96], ["N", 0.4652, 0.4832, 0.9554], ["O", 0.7917, 0.4126, 0.8229], ["O", 0.6213, 0.0017, 0.7475], ["O", 0.5254, 0.5973, 0.7226], ["Dy", 0.9894, 0.7827, 0.7786], ["O", 0.819, 0.1546, 0.635], ["Dy", 0.7438, 0.6291, 0.7253], ["Hf", 0.3001, 0.4998, 0.9398], ["O", 0.8426, 0.6632, 0.6312], ["Dy", 0.4167, 0.937, 0.7684], ["Dy", 0.6922, 0.6408, 0.9412], ["O", 0.0116, 0.1813, 0.6858], ["Dy", 0.6366, 0.3706, 0.8674], ["N", 0.9836, 0.0393, 0.8798], ["Dy", 0.395, 0.9985, 0.8905], ["Dy", 0.2336, 0.9202, 0.8283], ["Dy", 0.1692, 0.2133, 0.7859], ["Dy", 0.9735, 0.9826, 0.7081], ["O", 0.6727, 0.5771, 0.8501], ["N", 0.9959, 0.4477, 0.6903], ["O", 0.2016, 0.3086, 0.9158], ["Dy", 0.6722, 0.1844, 0.9385], ["O", 0.4364, 0.0599, 0.8487], ["O", 0.3579, 0.3192, 0.6881], ["N", 0.7957, 0.5333, 0.8963], ["O", 0.3766, 0.8388, 0.81], ["O", 0.5157, 0.9933, 0.9582], ["Hf", 0.5297, 0.3337, 0.6568], ["Dy", 0.0867, 0.988, 0.9243], ["Dy", 0.1491, 0.6405, 0.7218], ["O", 0.3525, 0.3205, 0.7556], ["O", 0.0286, 0.0343, 0.6335], ["Dy", 0.2227, 0.2352, 0.8721], ["O", 0.4977, 0.972, 0.6351], ["N", 0.706, 0.7638, 0.9018], ["Dy", 0.395, 0.5263, 0.6829], ["O", 0.6852, 0.0844, 0.8023], ["O", 0.3471, 0.6805, 0.9614], ["O", 0.3583, 0.7419, 0.7459], ["O", 0.6694, 0.8031, 0.9618], ["O", 0.5255, 0.5179, 0.6351], ["Dy", 0.6651, 0.1821, 0.7211], ["Hf", 0.6593, 0.9702, 0.6523], ["Dy", 0.4256, 0.2801, 0.9303], ["O", 0.7764, 0.0708, 0.9225], ["O", 0.7572, 0.6043, 0.7763], ["O", 0.2113, 0.934, 0.7824], ["Dy", 0.569, 0.9556, 0.8371]]}, "definitions": "The barrier for holes is the channel's valence edge less the insulator's, and that for electrons is the insulator's conduction edge less the channel's. By our own rule, the glass's valence edge passes over one filled level for every 20 anions, which in oxides usually puts it 0.2 to 0.7 eV under the highest, and with nitrogen can put it further. Its conduction edge passes over up to as many empty levels that are spread over fewer than ten atoms.", "run_times": ["r²SCAN and HSE06 on the channel's crystal in our DFT code (4 atoms): 11 s on 16 vCPUs (Intel Xeon).", "melt, quench and vibrations of the glass with PET-MAD, 6 runs (100 atoms): 1,062 to 2,662 s each on 4 vCPUs (AMD EPYC, Intel Xeon).", "r²SCAN relaxation of the glass in our DFT code, 6 runs (100 atoms): 320 to 620 s each on 16 vCPUs (Intel Xeon).", "levels of the glass in our DFT code, once with HSE06 and twice with dielectric-dependent PBE0, 6 runs (100 atoms): 466 to 800 s each on 16 vCPUs (Intel Xeon).", "melt and quench of the insulator on the channel with PET-MAD, 10 runs (284 atoms): 561 to 2,391 s each on 16 vCPUs (AMD EPYC, Intel Xeon).", "r²SCAN relaxation of the stack in our DFT code, 10 runs (374 atoms): 471 to 1,195 s each on 16 vCPUs (Intel Xeon)."]}